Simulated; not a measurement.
{"formula": "Sr3V5O12", "space_group": "I4_1/acd", "property": "band gap", "method": {"name": "HSE06, without phonons or spin–orbit coupling", "program": "dft", "known_error": "In our tests on seven magnetic oxides of Ti or V, HSE06's gap was 0.9 to 2.2 eV wider than the measured one."}, "notes": ["HSE06 can hold up moments and open a false gap in a compound that is really a metal, as many with one d electron or a mixed valence are.", "Coordinates of k are in the reciprocal axes of the conventional cell.", "The remaining notes are on the crystal's structure and ground state.", "r²SCAN+U can choose the wrong magnetic order, or give one to a crystal that really has none.", "With a U, an order of the d orbitals can distort a crystal far more than it really does."], "structure": {"origin_choice": 2, "cell": {"a": 12.717, "c": 12.748}, "sites": [["Sr", "8b", 0, 0.25, 0.125], ["Sr", "16e", 0.1243, 0, 0.25], ["V", "8a", 0, 0.25, 0.375], ["V", "16c", 0, 0, 0], ["V", "16e", 0.3753, 0, 0.25], ["O", "32g", 0.0367, 0.0473, 0.6522], ["O", "32g", 0.0458, 0.1498, 0.9636], ["O", "32g", 0.148, 0.0356, 0.4581]], "relaxed_in": "r²SCAN+U (U = 1 eV on V)", "starting_structure": "a calculated one from the Alexandria database"}, "values": {"band_gap_eV": 2.04, "gap_type": "direct", "valence_top_at": "Γ", "conduction_bottom_at": "Γ", "least_direct_gap_eV": 2.04, "sizes_of_the_largest_moments_within_atomic_spheres_μB": {"V": 1.57}}, "ground_state": {"method": "r²SCAN+U", "program": "dft", "energy_above_hull_meV_per_atom": 32, "band_gap_eV": 0.42, "magnetic_order": "ferromagnetic"}, "notes_on_the_results": {"notes": ["Both edges belong to the majority spin.", "The valence bands are as high at a point near k = (0, 0, 0.6), to within 0.01 eV.", "The remaining notes are on the crystal's structure and ground state.", "The crystal's structure is within 0.1 Å of space group Ia-3d.", "The crystal's relaxation began in space group Ia-3d with 80 atoms in the primitive cell, and didn't keep that symmetry."]}, "run_times": {"this_property": ["HSE06 single point with band energies (80 atoms, 4 k-points, bands at 1 k-point, spin-polarised): 2.9 min on 32 vCPUs (Intel Xeon)."]}}